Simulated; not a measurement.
{"formula": "CuSCN", "space_group": "Pbca", "property": "the gap's shift by zero-point motion and by warming, and its slope", "method": {"name": "the gap with temperature, starting from the crystal as relaxed in r²SCAN", "program": "VASP 6.6.1; our DFT code; the learned potential PET-OMAD; the learned potential PET-MAD", "settings": {"functional": "r2SCAN"}, "run_in": "r²SCAN", "by_quantity": ["band gap: r²SCAN's gap plus its shift to 300 K, by r²SCAN's harmonic phonons, and in part a learned potential's expansion of a structure that it relaxed and DFT didn't", "slope of the gap with temperature, zero-point shift of the gap: r²SCAN's harmonic phonons, and in part a learned potential's expansion of a structure that it relaxed and DFT didn't"], "in_general": "Second-order perturbation theory (Allen, Heine and Cardona, non-adiabatic) shifts the ground state's band edges by PBEsol's or r²SCAN's harmonic phonons, corrected for long polar waves. Thermal expansion comes from a learned potential, which relaxes the crystal itself, and its effect from the ground state's method. Anharmonicity, spin–orbit coupling and excitons are omitted. PBE's zero-point shifts mostly lie within 25% of measured ones (Miglio and others, 2020), and slopes are usually too gentle. A run that names no functional takes r²SCAN where the tool allows that for the crystal, and otherwise PBEsol. In our tests on 15 crystals, r²SCAN's zero-point shifts were 40% over measured ones at the median. PBEsol's shifts are ABINIT's or Quantum ESPRESSO 7.5's, with our own pseudopotentials. r²SCAN's are VASP's, from displaced supercells. Our scripts join the sums and work out α, the expansion, supercells' force constants and, outside ABINIT, the longest waves."}, "caution": "Some of these results are doubtful; see the notes after them.", "values": {"zero-point_shift_of_the_gap_with_r²SCAN's_phonons_in_meV": -178, "shift_of_the_gap_at_300_K_from_the_static_crystal's_with_r²SCAN's_phonons_in_meV": -267, "change_of_the_gap_with_temperature_near_300_K_with_r²SCAN's_phonons_in_meV/K": -0.507, "change_of_the_gap_with_temperature_near_300_K_at_a_fixed_lattice_with_r²SCAN's_phonons_in_meV/K": -0.573, "zero-point_shift_of_the_gap_at_a_fixed_lattice_with_r²SCAN's_phonons_in_meV": -191, "shift_of_the_gap_at_300_K_at_a_fixed_lattice_with_r²SCAN's_phonons_in_meV": -293, "band_gap_at_300_K_with_r²SCAN's_phonons_in_eV": 2.32, "Fröhlich_coupling_α_of_the_more_strongly_coupled_carrier_with_r²SCAN's_phonons": 1.4}, "structure": {"cell": {"a": 6.581, "b": 10.969, "c": 7.146}, "sites": [["Cu", "8c", 0.1411, 0.1858, 0.1534], ["C", "8c", 0.1379, 0.5755, 0.7956], ["N", "8c", 0.1186, 0.0221, 0.2336], ["S", "8c", 0.1698, 0.7149, 0.8814]], "relaxed_in": "r²SCAN", "starting_structure": "a calculated one from the Materials Project"}, "notes_on_the_results": {"notes": ["The gap with temperature, by the non-adiabatic theory of Allen, Heine and Cardona in VASP, with r²SCAN's electrons and harmonic phonons in the ground state's own cell. Between the ground state's band edges this calculation has a gap of 2.60 eV.", "At a fixed lattice, zero-point motion moves the valence edge (at Γ) by +19 meV and the conduction edge (at a point near k = (0, 0.5, 0.41)) by −172, and so the gap by −191. At 300 K these are +1, −292 and −293 meV.", "For comparison, the long-range field of polar phonons alone would bind a hole by 20 meV (α = 1, with ⟨√m⟩² = 1 electron masses), and an electron by 27 meV (α = 1.4, with ⟨√m⟩² = 1.7 electron masses). That is Fröhlich's αħω, with ε∞ = 4.8, ε₀ = 5.8 and a mean polar phonon of 19 meV. The Born charges and ε∞ are by perturbation theory in our DFT code, with r²SCAN.", "The phonons' mean energy is 53 meV. The atoms' root mean square displacements along one axis at 0 and 300 K are, in pm: C 6.8 and 12.6; N 7.6 and 15.0; S 5.3 and 11.6; Cu 5.5 and 14.1.", "The thermal expansion is by the quasi-harmonic approximation to first order, in the learned potential PET-OMAD, on a structure that the potential relaxed and DFT didn't. Put on the ground state's own cell, it changes the volume by +0.63% at 0 K and +1.06% at 300 K, by which temperature it has changed a by +0.72%, b by +0.20% and c by +0.13%. In r²SCAN that moves the gap by +13 and +25 meV, with a slope of +0.066 meV/K near 300 K. A second learned potential, PET-MAD, gives its own expansion, likewise of a structure that it relaxed, by which the gap in r²SCAN moves by +15 and +39 meV, with a slope of +0.109 meV/K. Such potentials' expansions are typically 10 to 20% off measurement, and they often err on which axis expands more.", "In all, the gap lies −178 meV from the static crystal's at 0 K, and −267 meV at 300 K. Near 300 K it changes by −0.507 meV/K: −0.573 by vibrations and +0.066 by expansion. With r²SCAN's static gap of 2.59 eV, that leaves 2.32 eV at 300 K.", "The phonons were calculated in one supercell, of 64 atoms and with one wave vector for its electrons, and interpolated to a mesh of 12×8×10, with a correction for longer polar waves. Halving that mesh moves the shifts at 0 and 300 K by 8 and 2 meV, and the slope by 0.05 meV/K. The sum's broadening, of 20 meV, makes the polar phonons' part of the slope a tenth or two too steep."], "on_the_method": {"caveats": ["A second learned potential, PET-MAD, gives its own expansion, likewise of a structure that it relaxed, by which the gap in r²SCAN moves by +15 and +39 meV, with a slope of +0.109 meV/K. Such potentials' expansions are typically 10 to 20% off measurement, and they often err on which axis expands more."]}}, "run_times": {"this_calculation": ["Our DFT code, r²SCAN single point (32 atoms, 36 k-points): 27 s on 4 vCPUs (AMD EPYC).", "Our DFT code, r²SCAN single point, 7 runs (32 atoms, 72 k-points): 8 to 34 s each on 16 vCPUs, summing to 1.7 min.", "Our DFT code, r²SCAN DFPT permittivity and Born charges with their ground state (32 atoms, 36 k-points, further k-points of its own for the field's response): 28 s on 16 vCPUs (Intel Xeon).", "The learned potential PET-OMAD, relaxation, and quasi-harmonic phonons in supercells (32-atom unit cell): 3.9 min on 16 vCPUs (AMD EPYC).", "Our DFT code, r²SCAN single point with band energies, 7 runs (32 atoms, 24 k-points): from 10 s to 26 s (both of those: bands at 35 k-points) on 16 vCPUs, summing to 1.7 min.", "The learned potential PET-MAD, relaxation, and quasi-harmonic phonons in supercells (32-atom unit cell): 6.7 min on 16 vCPUs (AMD EPYC)."]}}